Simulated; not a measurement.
{"formula": "K3Li2HgF9", "space_group": "P-3m1", "property": "band gap", "method": {"name": "HSE06, without phonons or spin–orbit coupling, but for the values that name the coupling", "program": "dft", "known_error": "We have no test on such magnets, and in our tests on 44 magnetic insulators of 3d metals HSE06 missed the measured gap by 0.7 eV on average."}, "notes": ["Whether the gap is direct is judged in the zone of the magnetic cell, which is twice as large as the crystal's primitive cell and folds its bands.", "That is with the moments along c, and is only an estimate, since a magnet's band edges may be other states in the two methods.", "The remaining notes are on the crystal's structure and ground state.", "r²SCAN can choose the wrong magnetic order, or give one to a crystal that really has none."], "structure": {"cell": {"a": 5.759, "c": 7.279}, "sites": [["K", "1a", 0, 0, 0], ["K", "2d", "1/3", "2/3", 0.291], ["Li", "2d", "1/3", "2/3", 0.8851], ["Hg", "1b", 0, 0, 0.5], ["F", "3e", 0.5, 0, 0], ["F", "6i", 0.1681, 0.8319, 0.6686]], "relaxed_in": "r²SCAN", "starting_structure": "a calculated one from the Alexandria database"}, "values": {"band_gap_eV": 1.2, "gap_type": "indirect", "least_direct_gap_eV": 1.28, "band_gap_with_spin_orbit_eV": 1.22, "sizes_of_the_largest_moments_within_atomic_spheres_μB": {"Hg": 0.58, "F": 0.24}}, "ground_state": {"method": "r²SCAN", "program": "dft", "energy_above_hull_meV_per_atom": 23, "band_gap_eV": 0.22, "band_gap_with_spin_orbit_eV": 0.23, "magnetic_order": "antiferromagnetic"}, "notes_on_the_results": {"notes": ["The gap with spin–orbit coupling is HSE06's, plus the 0.02 eV that the coupling adds to the gap in r²SCAN on this structure.", "The coupling changes the ground state's gap by at most a third, and on average narrows its direct gaps by under a third of the least one, so the bands are taken not to be inverted by it."]}, "run_times": {"this_property": ["HSE06 single point with band energies, 2 runs (30 atoms, 18 k-points, spin-polarised): 83 s (bands at 6 k-points) and 2.2 min (bands at 7 k-points) on 16 vCPUs (Intel Xeon)."]}}